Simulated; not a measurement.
{"material": "amorphous Ga₀.₈Al₀.₂O₁.₅ on GaAs", "family": "amorphous insulators on silicon, germanium and other cubic channels", "design": {"channel": "GaAs", "host": "Ga", "guest": "Al", "share": 0.2, "nitrogen": 0}, "what": "one cell of amorphous Ga₀.₈Al₀.₂O₁.₅", "formula": "Al10Ga40O75", "method": "Quenched from the melt with the learned potential PET-MAD, which also gave the vibrations, and relaxed with its cell in r²SCAN (our DFT code). The gap with vibrations is from one snapshot, so its difference from the gap at rest is noisy. A gap is at Γ. It passes over one filled level for every 20 anions, and up to as many empty ones that are spread over fewer than ten atoms. The optical permittivity is from r²SCAN in VASP.", "check_against_measurements": {"summary": "This method failed its check, against internal photoemission from one group on 12 channels and photoemission from seven groups on silicon. Between channels, a change in the insulator's conduction edge over the channel's valence edge was 0.68 eV off (root mean square), where 0.5 was allowed and predicting no change gives 0.70. A change of insulator was 0.69 eV off for electrons, against 0.64, and 0.87 for holes, against 0.92. Without silica, both were about twice as far off as predicting no change. Against internal photoemission, the conduction edges of insulators other than silica lay 0.5 eV too low on silicon, on average, and 0.5 eV too high on germanium. Barriers for holes were 0.7 eV too high on average, and Al₂O₃'s and HfO₂'s on silicon 0.9 to 2.3 eV too high. Nine of the alloy channels weren't compared, SiGe among them. The channel's gap, which the barrier for electrons subtracts, is unchecked, as are the density, the permittivity and the bonds.", "properties": {}}, "caveats": ["By our own rule, a cell is partly crystallised if its cations' strongest Bragg peak is over half a perfect crystal's. Glassy ones have 0.15 to 0.4 of it, and some lie between.", "The hybrid's gaps of these glasses can miss those of real films by about 2 eV either way. Silica's is 9.9 eV against a measured 8.9 (Afanas'ev and Stesmans, 2000)."], "quench_ps": 15.0, "partly_crystallised": false, "density_g_cm3": 4.46, "optical_permittivity_zz": 3.196, "gap_ev": {"r2scan": 2.759, "hse06": 3.918, "dielectric_dependent_pbe0": 5.295, "dielectric_dependent_pbe0_with_vibrations": 4.993}, "cations": {"Al": {"anions_around": 4.2, "median_bond_angstrom": 1.77}, "Ga": {"anions_around": 4.3, "median_bond_angstrom": 1.876}}, "largest_force_left_ev_angstrom": 0.034, "structure_from_learned_potential": {"lattice_angstrom": [[11.662, 0.0, 0.0], [0.0, 11.662, 0.0], [0.0, 0.0, 11.662]], "sites_fractional": [["O", 0.4729, 0.7885, 0.2818], ["O", 0.983, 0.4332, 0.9378], ["O", 0.1999, 0.5075, 0.2905], ["O", 0.3656, 0.309, 0.6141], ["Ga", 0.0849, 0.3424, 0.8474], ["Ga", 0.044, 0.1428, 0.0162], ["Al", 0.2084, 0.5867, 0.416], ["Ga", 0.0034, 0.5922, 0.9668], ["O", 0.197, 0.8109, 0.9764], ["O", 0.1267, 0.1073, 0.5363], ["Ga", 0.5922, 0.8358, 0.192], ["Ga", 0.8319, 0.4645, 0.2656], ["Ga", 0.8788, 0.3598, 0.032], ["O", 0.4692, 0.9396, 0.4506], ["O", 0.1603, 0.4525, 0.7598], ["O", 0.6441, 0.1225, 0.0038], ["O", 0.5064, 0.0695, 0.2177], ["Al", 0.6607, 0.5995, 0.829], ["Ga", 0.2236, 0.5381, 0.1158], ["Al", 0.3723, 0.1807, 0.6943], ["O", 0.3998, 0.3218, 0.9215], ["Ga", 0.8628, 0.2055, 0.6754], ["Ga", 0.4114, 0.4744, 0.8842], ["Al", 0.7848, 0.1317, 0.3997], ["O", 0.2735, 0.9637, 0.1592], ["Ga", 0.4081, 0.0124, 0.0974], ["Ga", 0.4199, 0.7895, 0.4388], ["Ga", 0.5384, 0.076, 0.8835], ["O", 0.3555, 0.0628, 0.6023], ["O", 0.945, 0.8995, 0.9085], ["O", 0.8279, 0.0016, 0.4638], ["O", 0.2916, 0.3986, 0.1378], ["O", 0.0136, 0.9047, 0.4968], ["Ga", 0.4584, 0.3085, 0.4785], ["O", 0.3918, 0.5282, 0.7384], ["Ga", 0.0997, 0.1058, 0.7015], ["O", 0.3094, 0.0811, 0.3503], ["O", 0.9718, 0.582, 0.6315], ["Ga", 0.6382, 0.4087, 0.0205], ["Ga", 0.5845, 0.8113, 0.9444], ["O", 0.7342, 0.5121, 0.5751], ["O", 0.6276, 0.6315, 0.4088], ["O", 0.0195, 0.6744, 0.8318], ["Ga", 0.2639, 0.1533, 0.9302], ["Ga", 0.4927, 0.9761, 0.6111], ["Ga", 0.8464, 0.4995, 0.6909], ["Ga", 0.1086, 0.8217, 0.4055], ["O", 0.5275, 0.4519, 0.4932], ["Ga", 0.6231, 0.1657, 0.162], ["O", 0.3943, 0.0548, 0.9425], ["O", 0.013, 0.2218, 0.7767], ["O", 0.8824, 0.6863, 0.0025], ["O", 0.7713, 0.1229, 0.7875], ["O", 0.2428, 0.1753, 0.7714], ["O", 0.8798, 0.3565, 0.6414], ["O", 0.9452, 0.0776, 0.6374], ["O", 0.3124, 0.6856, 0.3703], ["O", 0.7451, 0.3222, 0.9435], ["Ga", 0.2539, 0.0354, 0.4876], ["O", 0.5547, 0.3112, 0.1177], ["Ga", 0.2185, 0.1144, 0.2203], ["Ga", 0.3992, 0.3063, 0.0787], ["Ga", 0.1072, 0.6041, 0.7148], ["O", 0.5675, 0.5107, 0.923], ["O", 0.7627, 0.4795, 0.0956], ["O", 0.7643, 0.2265, 0.5174], ["O", 0.8204, 0.6259, 0.2489], ["Al", 0.4006, 0.6631, 0.2467], ["O", 0.1474, 0.2633, 0.9721], ["O", 0.5877, 0.6269, 0.7029], ["O", 0.5051, 0.1386, 0.7469], ["O", 0.4523, 0.7328, 0.8804], ["O", 0.2321, 0.7038, 0.7111], ["O", 0.3062, 0.6967, 0.1313], ["Ga", 0.8602, 0.8711, 0.5476], ["O", 0.907, 0.4665, 0.4116], ["O", 0.7341, 0.1563, 0.2629], ["O", 0.2152, 0.5132, 0.5423], ["Ga", 0.7278, 0.9684, 0.74], ["Al", 0.7676, 0.1733, 0.9295], ["O", 0.8443, 0.7304, 0.474], ["O", 0.483, 0.543, 0.2258], ["Al", 0.5923, 0.583, 0.5541], ["O", 0.8355, 0.8544, 0.7045], ["O", 0.1421, 0.0421, 0.9506], ["O", 0.1626, 0.2582, 0.2952], ["O", 0.4043, 0.8567, 0.6856], ["Ga", 0.2888, 0.4426, 0.6543], ["Ga", 0.7838, 0.3817, 0.4935], ["Al", 0.2606, 0.3708, 0.2854], ["O", 0.8979, 0.1917, 0.0057], ["Ga", 0.0083, 0.237, 0.2647], ["Al", 0.4633, 0.0686, 0.3654], ["Ga", 0.4356, 0.6934, 0.7084], ["Ga", 0.9453, 0.6049, 0.4778], ["O", 0.6215, 0.9442, 0.8583], ["O", 0.0884, 0.6008, 0.0928], ["O", 0.7035, 0.4034, 0.3389], ["Ga", 0.2464, 0.8526, 0.6615], ["Ga", 0.5701, 0.4911, 0.3412], ["O", 0.4622, 0.6835, 0.5474], ["O", 0.6435, 0.96, 0.6124], ["Ga", 0.3193, 0.711, 0.9599], ["O", 0.635, 0.7219, 0.0837], ["O", 0.2417, 0.872, 0.4965], ["O", 0.5151, 0.8973, 0.0662], ["O", 0.2979, 0.5552, 0.9625], ["O", 0.7931, 0.5358, 0.8263], ["Al", 0.9813, 0.0568, 0.4907], ["Ga", 0.0964, 0.9029, 0.8866], ["O", 0.3895, 0.3385, 0.344], ["O", 0.9418, 0.1623, 0.3833], ["O", 0.7066, 0.738, 0.8706], ["Ga", 0.7424, 0.7223, 0.3532], ["O", 0.1445, 0.9467, 0.7377], ["O", 0.5221, 0.1693, 0.456], ["Ga", 0.8716, 0.7705, 0.8563], ["Ga", 0.1971, 0.8262, 0.1408], ["Ga", 0.7706, 0.6467, 0.0989], ["O", 0.3218, 0.1698, 0.1057], ["O", 0.0633, 0.1155, 0.1704], ["O", 0.7135, 0.8552, 0.2818], ["O", 0.0828, 0.6691, 0.4349], ["O", 0.9255, 0.3532, 0.1893], ["O", 0.0991, 0.8415, 0.255]]}, "structure_after_r2scan": {"lattice_angstrom": [[11.625, -0.008, -0.049], [-0.008, 11.584, 0.216], [-0.049, 0.216, 11.78]], "sites_fractional": [["O", 0.4751, 0.7908, 0.2792], ["O", 0.983, 0.4332, 0.9371], ["O", 0.2004, 0.5098, 0.2855], ["O", 0.369, 0.3093, 0.6136], ["Ga", 0.0813, 0.3431, 0.8459], ["Ga", 0.0462, 0.1423, 0.0178], ["Al", 0.2085, 0.5849, 0.4103], ["Ga", 0.0024, 0.5917, 0.9678], ["O", 0.1953, 0.8128, 0.9789], ["O", 0.1288, 0.1088, 0.5383], ["Ga", 0.5941, 0.8378, 0.1879], ["Ga", 0.8353, 0.4628, 0.2674], ["Ga", 0.8778, 0.3602, 0.0334], ["O", 0.4714, 0.9373, 0.4496], ["O", 0.1577, 0.4527, 0.7549], ["O", 0.6478, 0.1197, 0.0072], ["O", 0.5094, 0.0644, 0.2184], ["Al", 0.6582, 0.6006, 0.8279], ["Ga", 0.2232, 0.5381, 0.117], ["Al", 0.3773, 0.1807, 0.6962], ["O", 0.3909, 0.3225, 0.9255], ["Ga", 0.8644, 0.2041, 0.677], ["Ga", 0.4051, 0.4761, 0.8851], ["Al", 0.785, 0.1345, 0.4023], ["O", 0.2729, 0.9603, 0.1651], ["Ga", 0.4059, 0.012, 0.0998], ["Ga", 0.4209, 0.7882, 0.4327], ["Ga", 0.5389, 0.0786, 0.8884], ["O", 0.3623, 0.0641, 0.6046], ["O", 0.9421, 0.9004, 0.9042], ["O", 0.8263, 0.002, 0.4683], ["O", 0.2901, 0.3966, 0.1404], ["O", 0.0141, 0.9033, 0.4993], ["Ga", 0.4598, 0.3074, 0.4797], ["O", 0.386, 0.5282, 0.7377], ["Ga", 0.1023, 0.1075, 0.7022], ["O", 0.3127, 0.0813, 0.3515], ["O", 0.9692, 0.5829, 0.6335], ["Ga", 0.6374, 0.4079, 0.0194], ["Ga", 0.5809, 0.8103, 0.9445], ["O", 0.7346, 0.5146, 0.5735], ["O", 0.6281, 0.6345, 0.4069], ["O", 0.0189, 0.6773, 0.8333], ["Ga", 0.2654, 0.1578, 0.9267], ["Ga", 0.491, 0.9661, 0.6066], ["Ga", 0.8418, 0.5, 0.6922], ["Ga", 0.1084, 0.8241, 0.4061], ["O", 0.5311, 0.4507, 0.4934], ["Ga", 0.6255, 0.1623, 0.1616], ["O", 0.3931, 0.0575, 0.945], ["O", 0.0143, 0.2209, 0.7763], ["O", 0.8796, 0.6833, 0.9999], ["O", 0.7739, 0.1225, 0.7912], ["O", 0.2449, 0.1749, 0.7682], ["O", 0.8766, 0.3576, 0.6458], ["O", 0.9474, 0.0772, 0.6395], ["O", 0.3116, 0.6879, 0.3664], ["O", 0.7442, 0.3229, 0.9446], ["Ga", 0.2574, 0.0412, 0.4903], ["O", 0.5544, 0.3083, 0.1161], ["Ga", 0.2204, 0.1133, 0.2219], ["Ga", 0.3972, 0.3063, 0.0816], ["Ga", 0.1004, 0.6057, 0.7206], ["O", 0.5637, 0.5103, 0.9208], ["O", 0.7614, 0.4779, 0.0952], ["O", 0.7686, 0.2265, 0.519], ["O", 0.8203, 0.6247, 0.247], ["Al", 0.4017, 0.6653, 0.2464], ["O", 0.1489, 0.2638, 0.9698], ["O", 0.5867, 0.625, 0.7001], ["O", 0.5091, 0.1571, 0.759], ["O", 0.45, 0.7332, 0.8807], ["O", 0.2252, 0.6984, 0.6956], ["O", 0.3063, 0.6969, 0.131], ["Ga", 0.859, 0.8679, 0.5489], ["O", 0.9096, 0.4667, 0.4136], ["O", 0.7352, 0.1587, 0.2649], ["O", 0.2243, 0.4908, 0.5221], ["Ga", 0.727, 0.97, 0.7433], ["Al", 0.7695, 0.1738, 0.9306], ["O", 0.8469, 0.7308, 0.4709], ["O", 0.4843, 0.5455, 0.2269], ["Al", 0.5919, 0.5831, 0.5521], ["O", 0.8315, 0.8522, 0.7043], ["O", 0.1413, 0.0433, 0.9498], ["O", 0.1642, 0.2561, 0.2974], ["O", 0.4001, 0.85, 0.6826], ["Ga", 0.2871, 0.4414, 0.6503], ["Ga", 0.7844, 0.3837, 0.4961], ["Al", 0.2613, 0.371, 0.2885], ["O", 0.8997, 0.1924, 0.0071], ["Ga", 0.0105, 0.2347, 0.2646], ["Al", 0.467, 0.0697, 0.3643], ["Ga", 0.4338, 0.6885, 0.7034], ["Ga", 0.9474, 0.6035, 0.4796], ["O", 0.62, 0.9465, 0.8602], ["O", 0.0867, 0.6006, 0.0927], ["O", 0.7062, 0.4048, 0.3419], ["Ga", 0.2405, 0.8509, 0.6579], ["Ga", 0.5725, 0.4926, 0.3425], ["O", 0.4618, 0.6819, 0.5441], ["O", 0.6413, 0.966, 0.6173], ["Ga", 0.3195, 0.7142, 0.9636], ["O", 0.6341, 0.7229, 0.0837], ["O", 0.2411, 0.8764, 0.4951], ["O", 0.5118, 0.898, 0.0637], ["O", 0.2947, 0.5577, 0.9629], ["O", 0.7918, 0.5387, 0.8251], ["Al", 0.9822, 0.0568, 0.4951], ["Ga", 0.0947, 0.9052, 0.8873], ["O", 0.3922, 0.3397, 0.3447], ["O", 0.9431, 0.1621, 0.3849], ["O", 0.702, 0.7384, 0.8695], ["Ga", 0.7462, 0.7223, 0.3491], ["O", 0.147, 0.9459, 0.7394], ["O", 0.5263, 0.1695, 0.4522], ["Ga", 0.8682, 0.7707, 0.8556], ["Ga", 0.194, 0.8248, 0.1425], ["Ga", 0.7689, 0.6454, 0.0981], ["O", 0.3232, 0.1675, 0.1091], ["O", 0.065, 0.1157, 0.1719], ["O", 0.7184, 0.8567, 0.2739], ["O", 0.086, 0.6684, 0.4386], ["O", 0.9266, 0.3536, 0.19], ["O", 0.0949, 0.8366, 0.2553]]}, "run_times": ["r²SCAN and HSE06 on the channel's crystal in our DFT code (8 atoms): 46 s on 16 vCPUs (Intel Xeon).", "melt, quench and vibrations of the glass with PET-MAD, 6 runs (125 atoms): 2,249 to 2,821 s each on 4 vCPUs (AMD EPYC).", "r²SCAN relaxation of the glass in our DFT code, 6 runs (125 atoms): 115 to 425 s each on 16 vCPUs (AMD EPYC, Intel Xeon).", "levels of the glass in our DFT code, once with HSE06 and twice with dielectric-dependent PBE0, 6 runs (125 atoms): 427 to 849 s each on 16 vCPUs (AMD EPYC, Intel Xeon).", "melt and quench of the insulator on the channel with PET-MAD, 10 runs (250 atoms): 1,284 to 1,690 s each on 16 vCPUs (AMD EPYC).", "r²SCAN relaxation of the stack in our DFT code, 10 runs (250 atoms): 217 to 850 s each on 16 vCPUs (AMD EPYC, Intel Xeon)."]}